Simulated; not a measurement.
{"formula": "Ca3ScZn4", "space_group": "P4/mmm", "property": "orbital make-up of the electronic states", "method": {"name": "r²SCAN, with Löwdin's projections of the states", "program": "our DFT code", "known_error": "In our tests on 61 crystals, our DFT code and VASP agreed within 0.05 eV on a centre and 1 point on a share nine times in ten, but another choice of orbitals often changes a share by 10 to 60% of itself, and typically moves a centre by 0.1 eV, or by 0.3 for an early metal's d and 0.7 for a metal's p."}, "notes": ["Our DFT code projects the states on free atoms' orbitals, made orthogonal by Löwdin's method, and our own script averages over energy, so counts and shares are approximate.", "A shell's centre is the mean energy of the middle 80% of its filled states, over all its element's atoms, and its marks are the means around their 10% and 90% points. Its count includes its share of the bonds, so a formally empty shell has one too.", "In our tests against measurement (in arXiv:1505.05245 and arXiv:2007.11150), r²SCAN put the d states of Zn and Cd 1.6 to 3.2 eV too high.", "Energies are from the Fermi level, and states are counted down to −17 eV. A shell may have gaps between its marks, so its centre is a mean and needn't be a level. Weight in a distant band can pull a mark far out, and the centre too.", "Densities of states are of both spins, and are converged to about 5%, except beside narrow peaks and in dips. Those at the Fermi level are averaged over about 0.1 eV, so beside a steep edge they take in its tail.", "The empty d shell of Ca is projected on for the shares, and not for the counts.", "The d shells of Ca and Sc are wide enough to take in part of the neighbours' states, so their weight in the filled states and at the Fermi level can be too high."], "caution": "Some of these results are doubtful; see the notes after them.", "values": {"filled_shells": {"Sc 3d": {"electrons_per_atom": 2.2, "centre_eV": -1.41, "lower_mark_eV": -4.4, "upper_mark_eV": -0.2}, "Zn 3d": {"electrons_per_atom": 10.0, "centre_eV": -7.19, "lower_mark_eV": -7.3, "upper_mark_eV": -7.1}}, "states_at_the_fermi_level_per_eV_per_atom": 0.6, "mean_states_per_eV_per_atom_in_ranges_from_the_fermi_level": {"−1.5 to 0 eV": 0.61, "−0.3 to 0 eV": 0.61, "0 to 0.3 eV": 0.59, "0 to 1.5 eV": 0.62}, "shares_at_the_fermi_level_percent": {"Ca 3d": 35, "Sc 3d": 24, "Zn 3d": 1, "the rest": 40}, "states_at_the_fermi_level_per_eV_per_atom_of_its_element": {"Ca 3d": 0.56, "Sc 3d": 1.12, "Zn 3d": 0.008}}, "structure": {"cell": {"a": 3.55, "c": 14.378}, "sites": [["Ca", "1a", 0, 0, 0], ["Ca", "2g", 0, 0, 0.2608], ["Sc", "1b", 0, 0, 0.5], ["Zn", "2h", 0.5, 0.5, 0.1282], ["Zn", "2h", 0.5, 0.5, 0.4003]], "relaxed_in": "r²SCAN", "starting_structure": "a calculated one from the Alexandria database"}, "ground_state": {"method": "r²SCAN", "program": "our DFT code", "energy_above_hull_meV_per_atom": 26, "magnetic_order": "none"}, "notes_on_the_results": {"notes": ["Within 1.5 eV of the Fermi level the density of states, per eV and atom and averaged over about 0.1 eV, is highest (1.05) at +1.40 eV. Within 1.5 eV of the Fermi level it is lowest (0.30) at the lower end of that range.", "The rest of the states lies in shells that aren't named, such as most elements' outer s, or in no orbital, as between the atoms. At the Fermi level it is so large that the named shells are a poor description. Most metals' empty p shells aren't projected on, so their neighbours' counts and shares take in part of that weight."]}, "run_times": {"this_property": ["Our DFT code, r²SCAN single point with density of states, 2 runs (8 atoms, 300 k-points, 1,805-point k-mesh for the density of states): 10 to 11 s each on 16 vCPUs (AMD EPYC).", "Of these, the runs added for the analysis of the shells (methods run: r²SCAN) used 2.9 vCPU-minutes.", "Of these, the runs added for the analysis of the Fermi level (methods run: r²SCAN) used 2.7 vCPU-minutes.", "A calculation may also rest on runs that weren't added for it."]}}